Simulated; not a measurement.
{"formula": "TaAu8", "space_group": "I4/mmm", "property": "plasma frequency and Fermi velocity", "method": {"name": "r²SCAN", "program": "The DFT code and BoltzTraP2 26.3.1", "known_error": "In our tests on 28 metals, its plasma frequencies missed the measured ones by 13% in the median and were mostly too high, most of all in the magnets Fe and FeSn, at 1.7 and 2.6 times the measured."}, "notes": ["BoltzTraP2 interpolated the bands from 345 irreducible k-points. The sums over the Fermi surface are at 300 K, without spin–orbit coupling. The plasma frequency is Drude's, unscreened. All electrons are taken to have one mean free path λ, which isn't calculated. Correlations that make electrons heavier are left out."], "structure": {"cell": {"a": 10.552, "c": 2.874}, "sites": [["Ta", "2a", 0, 0, 0], ["Au", "8h", 0.3362, 0.3362, 0], ["Au", "8i", 0.3343, 0, 0]], "relaxed_in": "r²SCAN", "starting_structure": "a calculated one from the Alexandria database"}, "values": {"plasma_frequency_eV": 5.25, "rms_fermi_velocity_1e5_m_per_s": 7.01, "resistivity_times_mean_free_path_1e-16_ohm_m2": 13.4, "lowest_plasma_frequency_eV": 4.71, "highest_plasma_frequency_eV": 6.2, "resistivity_times_mean_free_path_along_best_axis_1e-16_ohm_m2": 9.26, "resistivity_times_mean_free_path_along_worst_axis_1e-16_ohm_m2": 17.1}, "ground_state": {"method": "r²SCAN", "program": "dft", "energy_above_hull_meV_per_atom": 78, "magnetic_order": "none"}, "notes_on_the_results": {"notes": ["The plasma frequency is 4.71 eV in the ab plane and 6.20 along c, with a root mean square of 5.25. On their own k-mesh, these sums have 0.38 states per eV and atom at the Fermi level.", "The resistivity times λ is 17.1 × 10⁻¹⁶ Ω m² in the ab plane and 9.26 along c, with a harmonic mean of 13.4."]}, "run_times": {"this_property": ["r²SCAN single point with band energies (9 atoms, 375 k-points, bands at 78 k-points): 34 s on 4 vCPUs (Intel Xeon).", "r²SCAN single point with band energies, 4 runs (9 atoms, 375 k-points): from 17 s (bands at 345 k-points) to 50 s (bands at 320 k-points) on 16 vCPUs (Intel Xeon), summing to 1.9 min.", "BoltzTraP2, band interpolation and Boltzmann transport, 3 runs (9 atoms, 8 bands): from 12 s (78 irreducible k-points) to 15 s (345 irreducible k-points) on 4 vCPUs (AMD EPYC), summing to 41 s.", "Together these used 36 vCPU-minutes."]}}